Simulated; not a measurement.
{"formula": "Cu3Nb(PO4)4", "space_group": "Pm", "property": "Bader charges", "method": {"name": "r²SCAN, with Bader's analysis of the density", "program": "our DFT code", "known_error": "In our tests on over 100 crystals, our DFT code's and VASP's mean charges of an element differed by 0.01 e in the median, and by about 0.3 e at most, in perchlorates, where our DFT code's match a calculation with all the electrons."}, "notes": ["Sites are numbered by element in the order of the structure's list, and are given only where an element's atoms differ by 0.05 e or more.", "A Bader charge is not an oxidation state: in a salt it's usually smaller, and in an alloy it also counts how the atoms share the space.", "Our own script averages the atoms' charges, and gives any maximum of the density on a bond between two like atoms of a non-metal or metalloid to those atoms.", "Electrons between the atoms, as in an electride, count as an atom's unless the density has a maximum there.", "The remaining notes are on the crystal's structure and ground state.", "Without a U, r²SCAN can turn an insulating oxide or halide with moments into a metal.", "r²SCAN can give a metal moments that are too large, or that the real one lacks, and can choose the wrong order."], "caution": "The crystal's structure or ground state is in some doubt; see the notes after the results.", "structure": {"cell": {"a": 5.089, "b": 6.046, "c": 9.878, "beta": 90.67}, "sites": [["Cu", "1a", 0, 0, 0], ["Cu", "1a", 0.2508, 0, 0.5017], ["Cu", "1b", 0.5049, 0.5, 0.8887], ["Nb", "1b", 0.8433, 0.5, 0.4101], ["P", "1a", 0.4479, 0, 0.8051], ["P", "1a", 0.8252, 0, 0.2937], ["P", "1b", 0.277, 0.5, 0.5952], ["P", "1b", 0.9589, 0.5, 0.0773], ["O", "1a", 0.1175, 0, 0.3247], ["O", "1a", 0.1502, 0, 0.8312], ["O", "1a", 0.4739, 0, 0.6493], ["O", "1a", 0.7639, 0, 0.1445], ["O", "1b", 0.2556, 0.5, 0.7445], ["O", "1b", 0.5606, 0.5, 0.5458], ["O", "1b", 0.6631, 0.5, 0.0623], ["O", "1b", 1.0028, 0.5, 0.2415], ["O", "2c", 0.1028, 0.2989, 0.0243], ["O", "2c", 0.115, 0.3109, 0.5226], ["O", "2c", 0.5926, 0.1991, 0.8673], ["O", "2c", 0.6933, 0.2065, 0.3639]], "relaxed_in": "r²SCAN", "starting_structure": "a calculated one from the Alexandria database"}, "values": {"mean_charges_e": {"Cu": 1.35, "Nb": 2.91, "P": 3.87, "O": -1.4}, "charges_of_unlike_sites_e": {"Cu1": 1.39, "Cu2": 1.29, "Cu3": 1.37, "O1": -1.46, "O2": -1.35, "O3": -1.43, "O4": -1.41, "O5": -1.44, "O6": -1.44, "O7": -1.41, "O8": -1.3, "O9": -1.39, "O10": -1.42, "O11": -1.39, "O12": -1.4}, "mean_basin_volumes_Å3": {"Cu": 10.5, "Nb": 9.7, "P": 2.8, "O": 15.3}}, "ground_state": {"method": "r²SCAN", "program": "our DFT code", "energy_above_hull_meV_per_atom": 87, "magnetic_order": "ferrimagnetic", "kind_of_order_is_decided_in_this_method": false}, "notes_on_the_results": {"notes": ["The basins leave out 2% of the cell, where the density is under 0.001 electrons per bohr³.", "The remaining notes are on the crystal's structure and ground state.", "The magnetic order is undecided, since the lowest states are too close to rank with confidence."]}, "run_times": {"this_property": ["Our DFT code, r²SCAN single point with Bader charges (24 atoms, 288 k-points, spin-polarised): 2.8 min on 16 vCPUs (AMD EPYC)."]}}